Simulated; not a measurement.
{"formula": "AgCuSbO4", "space_group": "Imma", "property": "effective masses", "method": {"name": "r²SCAN without spin–orbit coupling or phonons, as the bare bands' conductivity masses, averaged over each edge's carriers at 300 K", "program": "The DFT code and BoltzTraP2 26.3.1", "known_error": "We have no test on magnets or on bands as narrow as its holes', whose masses depend strongly on the functional, and whose real carriers often hop as small polarons."}, "notes": ["A carrier's mass is the harmonic mean over directions.", "The distance to the next band is the least at one k-point, among the states within 0.1 eV of the edge.", "A density-of-states mass is that of one band with both spins which would hold as many carriers.", "Spin–orbit coupling on its heavy atoms can change the masses markedly.", "The moments are held in their order, which a real crystal may have lost at 300 K. Another order, even of nearly the same energy, can halve or double a heavy mass.", "Coordinates of k are in the reciprocal axes of the conventional cell.", "The remaining notes are on the crystal's structure and ground state.", "r²SCAN binds monovalent Cu in oxides too weakly against divalent Cu and the metal, by about 0.1 eV for each Cu atom in our test against measurement. So it makes Cu₂O unstable against CuO and Cu, though the real one is stable.", "r²SCAN can choose the wrong magnetic order, or give one to a crystal that really has none."], "caution": "Some of these results are doubtful; see the notes after them.", "values": {"electron_mass_mₑ": 0.3, "electron_masses_by_direction_mₑ": {"along b": 0.25, "along a": 0.33, "along c": 0.34}, "electron_density_of_states_mass_mₑ": 0.19, "effective_density_of_conduction_states_at_300_K_per_cm3": 2e+18, "conduction_bottom_at": "Γ", "distance_to_the_next_conduction_band_of_its_spin_eV": 3.24, "distance_to_the_conduction_bottom_of_the_other_spin_eV": 0.1, "hole_mass_mₑ": 4.8, "hole_masses_by_direction_mₑ": {"along b": 3.5, "along a": 4.3, "along c": 8.7}, "hole_density_of_states_mass_mₑ": 10, "effective_density_of_valence_states_at_300_K_per_cm3": 8.4e+20, "valence_top_at": "zone-boundary point k = (0, 0.5, 0.5)", "distance_to_the_next_valence_band_of_its_spin_eV": 0.0, "distance_to_the_valence_top_of_the_other_spin_eV": 0.0}, "structure": {"cell": {"a": 5.669, "b": 6.165, "c": 10.262}, "sites": [["Ag", "4e", 0, 0.25, 0.6768], ["Cu", "4c", 0.25, 0.25, 0.25], ["Sb", "4a", 0, 0, 0], ["O", "8h", 0, 0.0438, 0.1942], ["O", "8i", 0.2293, 0.25, 0.9907]], "relaxed_in": "r²SCAN", "starting_structure": "a calculated one from the Alexandria database"}, "ground_state": {"method": "r²SCAN", "program": "dft", "energy_above_hull_meV_per_atom": 59, "magnetic_order": "ferromagnetic", "kind_of_order_is_decided_in_this_method": false}, "notes_on_the_results": {"notes": ["The valence band comes within 0.02 eV of its top at Γ too.", "The gap of these bands, 0.71 eV, is well under HSE06's, 1.81, but HSE06 can overstate the gaps of such compounds, so either may be the nearer.", "The remaining notes are on the crystal's structure and ground state.", "The magnetic order is undecided, since the lowest states are too close to rank with confidence.", "The gap depends on the order: in r²SCAN and on the same k-points, another state, with opposed spins and no net moment, has a gap that is 0.07 eV wider.", "Without a U, the gap in r²SCAN of a compound with moments on an open d shell can be several times too narrow."]}, "run_times": {"this_property": ["r²SCAN single point with band energies, 6 runs (14 atoms, 256 k-points, spin-polarised): from 16 s (bands at 91 k-points) to 48 s (bands at 279 k-points) on 16 vCPUs (AMD EPYC), summing to 3.0 min.", "BoltzTraP2, band interpolation and Boltzmann transport (14 atoms, 13 bands, 649 irreducible k-points): 37 s on 4 vCPUs (Intel Xeon).", "Together these used 51 vCPU-minutes."]}}